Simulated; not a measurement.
{"formula": "Er3Ni6Al2", "space_group": "Im-3m", "property": "electric field gradients and quadrupole couplings", "method": {"name": "r²SCAN", "program": "our DFT code", "known_error": "In our tests on 74 crystals, 83 quadrupole couplings of various elements lay typically 10% from the measured ones, and within 25% four times in five, though small ones can be far off."}, "notes": ["The gradients are for atoms at rest. Vzz is the tensor's principal value of largest size. A coupling is the size of eQVzz/h, for the isotope's tabulated quadrupole moment Q (Stone, IAEA, INDC(NDS)-0833, 2021).", "The gradient at Ni is less sure than the known error says. In our repeats of gradients over 0.3 × 10²¹ V/m² that passed our other checks, our DFT code's and VASP's sizes differed by over a quarter at 17 of 48 sites of Ni and 12 of 44 of Ir, against 4% of all others.", "In our tests on five metals of lanthanides with 4f in the core, each relaxed in both codes, our DFT code's and VASP's gradients at atoms other than the lanthanide and Pt differed by up to a quarter, and small ones and their asymmetries by more.", "Any hyperfine field from the 4f moments of Er is left out.", "The remaining notes are on the crystal's structure and ground state.", "Er is calculated as trivalent, with its 4f electrons held in the core, so their moment and levels are left out. Its PAW file is pslibrary's, regenerated with an added f projector that was set by agreement with VASP."], "caution": "Some of these results are doubtful; see the notes after them.", "structure": {"cell": {"a": 8.799}, "sites": [["Er", "12e", 0.2942, 0, 0], ["Ni", "24h", 0, 0.3344, 0.3344], ["Al", "8c", 0.25, 0.25, 0.25]], "relaxed_in": "r²SCAN", "starting_structure": "a calculated one from the Materials Project"}, "values": {"sites": {"Er": {"Vzz_1e21_V_per_m2": null}, "Ni": {"Vzz_1e21_V_per_m2": -3.1, "asymmetry": 0.13, "isotope": "61Ni", "quadrupole_coupling_size_MHz": 12.2, "highest_NQR_line_MHz": 6.09}, "Al": {"Vzz_1e21_V_per_m2": 2.21, "asymmetry": 0.0, "Vzz_axis": "along ⟨111⟩", "isotope": "27Al", "quadrupole_coupling_size_MHz": 7.82, "highest_NQR_line_MHz": 2.35}}}, "ground_state": {"method": "r²SCAN", "program": "our DFT code", "energy_above_hull_meV_per_atom": 0, "magnetic_order_without_4f_moments": "none"}, "notes_on_the_results": {"notes": ["In 10²¹ V/m², Vzz comes out as +12.6 (asymmetry 0.00) at Er. That isn't given as a value, since the 4f electrons are frozen as a round shell, which leaves out their own gradient.", "Among the atoms of Al, Vzz lies along 4 different directions.", "By Löwdin's projections, Al's p orbital along the axis of Vzz holds 0.86 electrons, and the two across it 0.86 each on average. These counts move charge from anions to cations, so they compare only between sites with like neighbours, and to about 0.03 electron. In our tests an imbalance of under 0.2 electron followed the gradient poorly.", "At Ni, a coarser mesh of k-points may change the gradient by up to a quarter, or by 0.04 × 10²¹ V/m² where it is small."]}, "run_times": {"this_property": ["Our DFT code, r²SCAN single point with electric field gradients (22 atoms, 500 k-points): 17 s on 16 vCPUs (AMD EPYC).", "Our DFT code, r²SCAN single point with electric field gradients (22 atoms, 7×7×7 k-mesh): 31 s on 4 vCPUs (AMD EPYC).", "Our DFT code, r²SCAN single point (22 atoms, 7×7×7 k-mesh): 54 s on 4 vCPUs (AMD EPYC).", "Together these used 10 vCPU-minutes."]}}